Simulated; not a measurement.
{"formula": "FrVCl3", "space_group": "P6_3/mmc", "property": "electric field gradients and quadrupole couplings", "method": {"name": "r²SCAN+U+rVV10 (U = 1 eV on V)", "program": "dft", "known_error": "In our tests on 74 crystals, none a known magnet or with a U, 83 quadrupole couplings lay typically 10% from the measured ones, but small ones can be far off, and in four salts with nearly degenerate d orbitals Fe's Mössbauer splittings were mostly 1.6 to 3 times too large."}, "notes": ["The gradients are for atoms at rest. Vzz is the tensor's principal value of largest size. A coupling is the size of eQVzz/h, for the isotope's tabulated quadrupole moment Q (Stone, IAEA, INDC(NDS)-0833, 2021).", "We haven't compared a gradient at Fr with measurement, so the known error doesn't cover it.", "The gradients are those of the magnetic state, whose order, uneven filling of the orbitals or slight distortion can give a site a gradient or an asymmetry that the structure's symmetry forbids. Where it makes a site's atoms differ, the largest is given. An NQR line leaves out the hyperfine field of that order, which would split it.", "The values leave out spin–orbit coupling.", "The remaining notes are on the crystal's structure and ground state.", "Nearly all the compounds of Fr from which the hull is built are copies of like elements' compounds, so a missing competing phase is likelier than usual.", "In our tests on five chlorides and bromides, the gap in r²SCAN with a U was up to 1.5 eV too narrow.", "r²SCAN+U+rVV10 can choose the wrong magnetic order, or give one to a crystal that really has none."], "values": {"sites": {"Fr": {"Vzz_1e21_V_per_m2": 7.47, "asymmetry": 0.0}, "V": {"Vzz_1e21_V_per_m2": -0.29, "asymmetry": 0.0, "isotope": "51V", "quadrupole_coupling_size_MHz": 0.363, "highest_NQR_line_MHz": 0.078}, "Cl": {"Vzz_1e21_V_per_m2": -6.25, "asymmetry": 0.47, "Vzz_axis": "at right angles to c", "isotope": "35Cl", "quadrupole_coupling_size_MHz": 12.3, "highest_NQR_line_MHz": 6.39}}}, "structure": {"cell": {"a": 7.288, "c": 6.029}, "sites": [["Fr", "2c", "1/3", "2/3", 0.25], ["V", "2a", 0, 0, 0], ["Cl", "6h", 0.8428, 0.6856, 0.25]], "relaxed_in": "r²SCAN+U+rVV10 (U = 1 eV on V)", "starting_structure": "a guess, made by putting other elements into another crystal's structure, with its cell estimated from like compounds, by learned potentials and a fit to DFT's volumes"}, "ground_state": {"method": "r²SCAN+U+rVV10", "program": "dft", "energy_above_hull_meV_per_atom": 0, "magnetic_order": "antiferromagnetic"}, "notes_on_the_results": {"notes": ["By Löwdin's projections, Cl's p orbital along the axis of Vzz holds 1.95 electrons, and the two across it 1.83 each on average. These counts move charge from anions to cations, so they compare only between sites with like neighbours, and to about 0.03 electron. In our tests an imbalance of under 0.2 electron followed the gradient poorly."]}, "run_times": {"this_property": ["r²SCAN+U+rVV10 single point with electric field gradients (20 atoms, 90 k-points, spin-polarised): 35 s on 16 vCPUs (Intel Xeon).", "r²SCAN+U+rVV10 single point (20 atoms, 90 k-points, spin-polarised): 41 s on 16 vCPUs (Intel Xeon).", "Together these used 20 vCPU-minutes."]}}